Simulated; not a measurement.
{"formula": "C18H24CdN10O6", "space_group": "P-1", "property": "Bader charges", "method": {"name": "r²SCAN+rVV10, with Bader's analysis of the density", "program": "our DFT code", "known_error": "In our tests on over 100 crystals, our DFT code's and VASP's mean charges of an element differed by 0.01 e in the median, and by about 0.3 e at most, in perchlorates, where our DFT code's match a calculation with all the electrons."}, "notes": ["Sites are numbered by element in the order of the structure's list, and are given only where an element's atoms differ by 0.05 e or more.", "A Bader charge is not an oxidation state: in a salt it's usually smaller, and in an alloy it also counts how the atoms share the space.", "Our own script averages the atoms' charges, and gives any maximum of the density on a bond between two like atoms of a non-metal or metalloid to those atoms.", "The remaining notes are on the crystal's structure and ground state.", "The gap in r²SCAN+rVV10 is typically 20 to 30% too narrow, by our tests."], "values": {"mean_charges_e": {"Cd": 1.34, "C": 0.47, "O": -0.59, "N": -0.87, "H": 0.1}, "charges_of_unlike_sites_e": {"C1": 0.7, "C2": 1.05, "C3": 1.04, "C4": -0.02, "C5": 0.32, "C6": 0.43, "C7": 0.33, "C8": 0.43, "C9": -0.02, "O1": -0.58, "O2": -0.62, "O3": -0.56, "N1": -1.32, "N2": -1.32, "N3": -1.29, "N4": -1.31, "N5": 0.88, "H1": 0.13, "H2": 0.14, "H3": 0.03, "H4": 0.06, "H5": 0.08, "H6": 0.09, "H7": 0.08, "H8": 0.06, "H9": 0.16, "H10": 0.11, "H11": 0.12, "H12": 0.12}, "mean_basin_volumes_Å3": {"Cd": 15.0, "C": 9.4, "O": 15.0, "N": 10.8, "H": 5.7}}, "structure": {"cell": {"a": 7.769, "b": 9.169, "c": 9.436, "alpha": 61.1, "beta": 74.18, "gamma": 67.22}, "sites": [["Cd", "1a", 0, 0, 0], ["C", "2i", 0.0084, 0.277, 0.2991], ["C", "2i", 0.0251, 0.197, 0.5917], ["C", "2i", 0.0446, 0.5806, 0.1422], ["C", "2i", 0.199, 0.2417, 0.5639], ["C", "2i", 0.2229, 0.8268, 0.46], ["C", "2i", 0.2296, 0.8789, 0.2975], ["C", "2i", 0.2374, 0.4418, 0.835], ["C", "2i", 0.2407, 0.2718, 0.9231], ["C", "2i", 0.2467, 0.5333, 0.1554], ["O", "2i", 0.3152, 0.7995, 0.7783], ["O", "2i", 0.3312, 0.9106, 0.931], ["O", "2i", 0.4539, 0.1004, 0.2687], ["N", "2i", 0.0563, 0.5347, 0.7938], ["N", "2i", 0.0607, 0.779, 0.5293], ["N", "2i", 0.0652, 0.2588, 0.9369], ["N", "2i", 0.0748, 0.8651, 0.2662], ["N", "2i", 0.3984, 0.8693, 0.8119], ["H", "2i", 0.0428, 0.7828, 0.7499], ["H", "2i", 0.1608, 0.2319, 0.2857], ["H", "2i", 0.1749, 0.3829, 0.495], ["H", "2i", 0.2661, 0.599, 0.2178], ["H", "2i", 0.2436, 0.2028, 0.68], ["H", "2i", 0.3128, 0.1776, 0.4956], ["H", "2i", 0.3201, 0.5793, 0.0333], ["H", "2i", 0.3102, 0.3932, 0.2194], ["H", "2i", 0.3119, 0.8228, 0.5326], ["H", "2i", 0.3339, 0.9271, 0.2022], ["H", "2i", 0.3424, 0.5065, 0.7988], ["H", "2i", 0.3574, 0.1597, 0.9762]], "relaxed_in": "r²SCAN+rVV10", "starting_structure": "a measured one from the Crystallography Open Database"}, "ground_state": {"method": "r²SCAN+rVV10", "program": "our DFT code", "energy_above_hull_meV_per_atom": 298, "magnetic_order": "none"}, "notes_on_the_results": {"notes": ["The basins leave out 4% of the cell, where the density is under 0.001 electrons per bohr³.", "The remaining notes are on the crystal's structure and ground state.", "Its volume ends 5% smaller than in the measured structure from which it began. The calculation leaves out thermal and zero-point expansion."]}, "run_times": {"this_property": ["Our DFT code, r²SCAN+rVV10 single point with Bader charges (59 atoms, 80 k-points): 56 s on 16 vCPUs (AMD EPYC)."]}}